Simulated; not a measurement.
{"formula": "MgAg6In5", "space_group": "C2/m", "property": "electric field gradients and quadrupole couplings", "method": {"name": "r²SCAN", "program": "dft", "known_error": "In our tests on 74 crystals, 83 quadrupole couplings of various elements lay typically 10% from the measured ones, and within 25% four times in five, though small ones can be far off."}, "notes": ["The gradients are for atoms at rest. Vzz is the tensor's principal value of largest size. A coupling is the size of eQVzz/h, for the isotope's tabulated quadrupole moment Q (Stone, IAEA, INDC(NDS)-0833, 2021). A site's number counts its element's sites in the structure's order.", "Spin–orbit coupling is left out, which can move the gradients at and beside In. In our tests it moved some heavy elements' by next to nothing, and Bi's in Bi₂Se₃ by over half."], "caution": "Some of these results are doubtful; see the notes after them.", "values": {"sites": {"Mg": {"Vzz_1e21_V_per_m2": -1.04, "asymmetry": 0.36, "isotope": "25Mg", "quadrupole_coupling_size_MHz": 5.01, "highest_NQR_line_MHz": 1.47}, "Ag1": {"Vzz_1e21_V_per_m2": 1.65, "asymmetry": 0.97}, "Ag2": {"Vzz_1e21_V_per_m2": 1.68, "asymmetry": 0.89}, "In1": {"Vzz_1e21_V_per_m2": -6.73, "asymmetry": 0.89, "Vzz_axis": "at 32° to its shortest bond (to Ag)", "isotope": "115In", "quadrupole_coupling_size_MHz": 126, "highest_NQR_line_MHz": 19.5}, "In2": {"Vzz_1e21_V_per_m2": 7.24, "asymmetry": 0.95, "Vzz_axis": "at 84° to its shortest bond (to Ag)", "isotope": "115In", "quadrupole_coupling_size_MHz": 135, "highest_NQR_line_MHz": 20.8}, "In3": {"Vzz_1e21_V_per_m2": -5.72, "asymmetry": 0.14, "Vzz_axis": "at 33° to its shortest bond (to Ag)", "isotope": "115In", "quadrupole_coupling_size_MHz": 107, "highest_NQR_line_MHz": 17.8}}}, "structure": {"cell": {"a": 9.602, "b": 9.236, "c": 5.585, "beta": 102.14}, "sites": [["Mg", "2a", 0, 0, 0], ["Ag", "4i", 0.2483, 0, 0.7614], ["Ag", "8j", 0.2468, 0.1638, 0.2476], ["In", "2d", 0, 0.5, 0.5], ["In", "4g", 0, 0.3301, 0], ["In", "4h", 0, 0.1652, 0.5]], "relaxed_in": "r²SCAN", "starting_structure": "a calculated one from the Alexandria database"}, "ground_state": {"method": "r²SCAN", "program": "dft", "energy_above_hull_meV_per_atom": 80, "magnetic_order": "none"}, "notes_on_the_results": {"notes": ["At In3, a coarser mesh of k-points changes the gradient by 5%.", "By Löwdin's projections, In1's p orbital along the axis of Vzz holds 0.94 electrons, and the two across it 0.67 each on average; In2's p orbital along the axis of Vzz holds 0.66 electrons, and the two across it 0.87 each on average; In3's p orbital along the axis of Vzz holds 0.97 electrons, and the two across it 0.77 each on average. These counts move charge from anions to cations, so they compare only between sites with like neighbours, and to about 0.03 electron. In our tests such counts followed large changes of a gradient, but not always those of about 10%.", "At Mg, Ag1 and Ag2, a coarser mesh of k-points may change the gradient by up to a quarter, or by 0.04 × 10²¹ V/m² where it is small.", "Where the asymmetry is near 1, Vzz's sign and axis say little."]}, "run_times": {"this_property": ["r²SCAN single point with electric field gradients, 2 runs (12 atoms): 19 s (405 k-points) and 35 s (864 k-points) on 16 vCPUs (Intel Xeon).", "r²SCAN single point (12 atoms, 405 k-points): 47 s on 16 vCPUs (Intel Xeon).", "Together these used 27 vCPU-minutes."]}}